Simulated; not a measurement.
{"fragment": "Si2Cl6", "formula": "Si2Cl6", "covered_by": "PF3*, 3 in the cell, or 2.6 a nm²", "face": "NiSi(111)", "about": "Part of a network of reactions for the thermal atomic layer deposition of NiSi on itself. The slab was cut from the crystal at rev-vdW-DF2's lattice (a = 5.156, b = 3.364, c = 5.600 Å), and is 8.2 Å thick, with its lowest 57% of atoms held and Ni and Si outermost. In rev-vdW-DF2 it had the lowest surface energy, by only 1 to 3%, of 39 endings of 9 low-index faces that aren't polar, each in its smallest cell, at chemical potentials midway between those of the film's equilibria with its two neighbouring solids. In rev-vdW-DF2's tests of this slab with Cl, CO and an adatom, a finer k-mesh than the energies' moved an energy of adsorption by up to 0.01 eV (0.8%), a wider cell (where the site was the same) by 0.009 eV (0.7%), and more held layers by 0.03 eV (2.3%), where the percentages are of those energies' mean size.", "method": "Plane-wave PAW DFT in our DFT code. rev-vdW-DF2 made the structures and vibrations, from starts that learned potentials proposed, and r²SCAN+rVV10, optB88-vdW and RPBE are single points on those structures. optB88-vdW is close kin to rev-vdW-DF2, so their agreement shows little. RPBE has no dispersion, so it binds large fragments too weakly, to the slab and to each other. A star marks what is adsorbed. Energies are electronic, with no zero-point energy unless they say so. PET-MAD ran with D3 dispersion. The slab is Ni42Si48, with its lowest 51 atoms held, in a cell of 1.16 nm² by 30 Å, with a dipole correction. Its k-mesh is 2×2 shifted for structures and 3×3 shifted for energies, which are extrapolated from a Gaussian smearing of 0.2 eV. Each energy had a search for lower electronic states. rev-vdW-DF2's also tested for a magnet, and the other methods have spin only where it found one. In a bond or a structure the slab's atoms are marked (s) and the layer's (l), and z is from the slab's highest atom under the layer alone. Atoms count as bonded within 1.22 times the sum of their covalent radii plus 0.1 Å, and hollows of different stacking aren't told apart. Wavenumbers are with the slab held still, so by the reduced mass the stretch of a bond to one of its atoms is too low, by up to about half where that atom is much the lighter. The layer is held still too, so the stretch of a heavy atom's bond to one of its light atoms can be several times too low. The layer's copies are spectators, and whatever the equation names is added to them. Every structure has that same count, which stay whole on the slab but are arranged anew, and its energy is taken against the layer alone, as its own search arranged it, which needn't be the lowest way. What is added can squeeze the spectators into the rest of a small cell, which can cost more than on a wide face at this coverage. Only a metal atom that is added, bare or in a complex, may bond to spectators, and not if one of its ligands is their like. Any other bond to one counts as another species, and so as another step. Whether such a layer would form, or last at a process's temperature, isn't tested here.", "the_layer_alone_in_rev-vdW-DF2": {"copies_by_their_bonds": {"P to 1 Ni": 3}}, "known_errors": ["Against 9 binding energies of H, O and small molecules on Ru, Rh and Ir, derived from measurements, the mean absolute error was 0.33 eV (29% of the mean size) in rev-vdW-DF2, 0.49 (43%) in r²SCAN+rVV10, 0.33 (29%) in optB88-vdW and 0.29 (25%) in RPBE. In rev-vdW-DF2, all of them were too strong. RPBE's error is mostly that of NH₃ and two alkanes, which it binds too weakly or not at all. In rev-vdW-DF2, 7 differences between them of over 0.2 eV (0.61 on average) were 25% off, and 100% had the right sign. So rev-vdW-DF2 missed our pass mark (0.2 eV and 25%, with differences under 50% off and 85% right in sign). Trends between faces are barely tested. No measured case had a halogen, a precursor or a large ligand, or was on Mo or a compound.", "That check is of clean faces. Among spectators only two values were checked, water's binding among O on Ru and CO's barrier to burning among O on Rh (with 0.44 of a layer, against the measured 0.5), and the mean absolute error was 0.18 eV (20% of the mean size) in rev-vdW-DF2, 0.33 (37%) in r²SCAN+rVV10, 0.18 (21%) in optB88-vdW and 0.27 (30%) in RPBE. These are too few for a pass.", "A lower arrangement may exist. A fragment that is no step's reactant has seldom had such a start.", "Of 161 random states and tops on covered faces, a search twice as long from another seed found one lower by over 0.1 eV for 29 (18%), by 1.12 eV at most, and only a higher one for 25. It found one for 1 of the 2 that had none.", "In 14 random cases with no spin in the narrower cells, VASP's r²SCAN+rVV10 gave the saddles' heights over their two ends within 0.008 eV of this program's on average (1.0% of their mean size), and 0.04 eV at worst."], "search": "The learned potential PET-MAD relaxed 56 starts, and then 32 changes to the lowest. The starts brought the free molecule down onto the layer or into a hole in it, or took its poses from the clean face, so a lower form may lie behind a barrier. Another learned potential relaxed the lowest again. DFT relaxed 4 of the proposed structures.", "reaction": "Si2Cl6(g) → Si2Cl6*", "its_energy_eV": {"covered": {"rev-vdW-DF2": -0.46, "r²SCAN+rVV10": -0.53, "optB88-vdW": -0.67, "RPBE": 0.32, "range": "0.99 eV, 200% of their mean size (0.21 eV without RPBE)", "signs": "differ, but only by RPBE's"}, "clean": {"rev-vdW-DF2": -0.54, "r²SCAN+rVV10": -0.58, "optB88-vdW": -0.71, "RPBE": 0.39}}, "rise_from_the_clean_face_eV": {"rev-vdW-DF2": 0.08, "r²SCAN+rVV10": 0.04, "optB88-vdW": 0.03, "RPBE": -0.07, "range": "0.15 eV, of values near zero (0.05 eV without RPBE)", "signs": "differ, but only by RPBE's"}, "in_rev-vdW-DF2": {"bonded": "it lies clear of the slab", "bonded_on_the_clean_face": "no bond to the slab", "bonds_to_the_slab_Å": "none, and the nearest contact is 3.46 Å", "own_bonds_Å": {"Cl1–Si2": 2.06, "Si2–Cl3": 2.04, "Si2–Cl4": 2.05, "Si2–Si5": 2.35, "Si5–Cl6": 2.05, "Si5–Cl7": 2.05, "Si5–Cl8": 2.05}, "bader_charge_e": 0.02, "bader_charges_e": {"Cl1": -0.73, "Si2": 2.13, "Cl3": -0.7, "Cl4": -0.71, "Si5": 2.17, "Cl6": -0.71, "Cl7": -0.71, "Cl8": -0.72}, "work_function_eV": {"the_layer_alone": 5.04, "with_it": 4.95}, "wavenumbers_cm-1": "14 17 18 25 32 36 47 66 71 116 119 126 164 168 197 199 228 329 432 550 569 577 578 591", "to_the_nearest_spectators_Å": ["Cl1–F(l) 3.33", "Cl6–F(l) 3.33", "Cl1–P(l) 3.88"], "structure_Å": "Cl1 0.00 0.00 2.92; Si2 -0.45 0.16 4.93; Cl3 -1.48 1.90 5.25; Cl4 -1.59 -1.45 5.47; Si5 1.52 0.17 6.20; Cl6 2.78 -1.28 5.50; Cl7 2.44 1.99 6.11; Cl8 1.03 -0.24 8.15; F(l) -3.32 0.25 2.85; F(l) 2.29 -3.13 2.77; P(l) 2.86 2.47 2.05"}, "run_times": ["a search for a fragment's layers with the learned potential PET-MAD (126 atoms): 3,081 s on 16 vCPUs (AMD EPYC).", "anneals by molecular dynamics, and relaxations with a learned potential, and not DFT (102 atoms): 28 s on one shared H100.", "relaxations with a learned potential, and not DFT, 2 runs (102 to 110 atoms): 1 to 2 s each on one shared H100.", "rev-vdW-DF2 relaxation of a slab in our DFT code, 8 runs (102 to 110 atoms): 90 to 358 s each on 16 vCPUs (AMD EPYC, Intel Xeon).", "rev-vdW-DF2 single point on a slab in our DFT code, with a search for lower electronic states, 4 runs (102 to 110 atoms): 39 to 894 s each on 16 vCPUs (AMD EPYC, Intel Xeon).", "a search for a fragment's poses with the learned potential PET-MAD (98 atoms): 642 s on 16 vCPUs (AMD EPYC).", "a search for a fragment's poses among spectators with the learned potential PET-MAD (110 atoms): 683 s on 16 vCPUs (Intel Xeon).", "r²SCAN+rVV10 single point on a slab in our DFT code, with a search for lower electronic states, 2 runs (102 to 110 atoms): 572 to 720 s each on 16 vCPUs (Intel Xeon).", "optB88-vdW single point on a slab in our DFT code, with a search for lower electronic states, 2 runs (102 to 110 atoms): 75 to 114 s each on 16 vCPUs (AMD EPYC, Intel Xeon).", "RPBE single point on a slab in our DFT code, with a search for lower electronic states, 2 runs (102 to 110 atoms): 87 to 195 s each on 16 vCPUs (AMD EPYC, Intel Xeon).", "rev-vdW-DF2 force constants of an adsorbate by finite differences in our DFT code, 2 runs (110 atoms): 606 to 861 s each on 16 vCPUs (Intel Xeon)."]}